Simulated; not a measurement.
{"formula": "MgPt2Si", "space_group": "Cmcm", "property": "Bader charges", "method": {"name": "r²SCAN, with Bader's analysis of the density", "program": "our DFT code", "known_error": "In our tests on over 100 crystals, our DFT code's and VASP's mean charges of an element differed by 0.01 e in the median, and by about 0.3 e at most, in perchlorates, where our DFT code's match a calculation with all the electrons."}, "notes": ["A Bader charge is not an oxidation state: in a salt it's usually smaller, and in an alloy it also counts how the atoms share the space.", "Our own script averages the atoms' charges, and gives any maximum of the density on a bond between two like atoms of a non-metal or metalloid to those atoms.", "Electrons between the atoms, as in an electride, count as an atom's unless the density has a maximum there.", "The values leave out spin–orbit coupling."], "values": {"mean_charges_e": {"Mg": 1.65, "Pt": -1.37, "Si": 1.09}, "mean_basin_volumes_Å3": {"Mg": 5.4, "Pt": 22.9, "Si": 10.4}}, "structure": {"cell": {"a": 3.393, "b": 10.383, "c": 6.995}, "sites": [["Mg", "4c", 0, 0.0311, 0.25], ["Pt", "8f", 0, 0.3636, 0.0434], ["Si", "4c", 0, 0.7605, 0.25]], "relaxed_in": "r²SCAN", "starting_structure": "a calculated one from the Open Quantum Materials Database"}, "ground_state": {"method": "r²SCAN", "program": "our DFT code", "energy_above_hull_meV_per_atom": 13, "magnetic_order": "none"}, "run_times": {"this_property": ["Our DFT code, r²SCAN single point with Bader charges (8 atoms, 750 k-points): 35 s on 4 vCPUs (AMD EPYC)."]}}